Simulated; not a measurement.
{"material": "amorphous SiO₂/largely crystalline HfO₂ with an oxide layer of 50% Bi and 50% Rb", "family": "dipole layers between amorphous silica and largely crystalline hafnia", "design": {"dopant": "Rb", "codopant": "Bi", "share": 50}, "added_cations_1e14_per_cm2": {"Bi": 3.63, "Rb": 3.63}, "method": "Learned potentials made this structure. NEP89 quenched the two films, and PET-MAD relaxed them, and then, with every mass set to 25 u, melted the middle of the stack at 5000 K, held it at 3200 K for 4.5 ps, cooled it to 1400 K in 9 ps and then to 100 K, and relaxed it. r²SCAN at 500 eV (PAW, Γ point, dipole correction) then relaxed it for up to 12 steps, towards 0.12 eV/Å. Atoms tagged 0 stayed where the potentials put them, and those tagged 2 moved as one body. The undoped stacks' and crystalline oxides' values were calculated beforehand in the DFT code, with the same PAW files. A threshold shift is the vacuum step of a blank, which is the same stack with a layer of HfO₂, less this stack's.", "check_against_measurements": "This method missed its check: for six elements, differences between mean shifts were 0.32 V off, where 0.25 was allowed and predicting no change gives 0.44. That supports a large change's direction, and not its size. The other quantities are unchecked. No measured shift was compared for Bi. No measured shift was compared for Rb.", "limits": "There is no silicon channel, gate metal or fixed charge, and the layer was put at the interface by hand. The potentials have no explicit long-range electrostatics. PET-MAD's energies favour large dipoles more than r²SCAN's do, so it probably exaggerates differences between layers. The slab's free faces can set its gap. The melt's height is fixed by an assumed volume for each oxide, which the added thickness mostly repeats.", "note": "This is one small glass. Its step scatters from glass to glass by 0.6 to 1.2 V, depending on the layer, so only the mean of many is a prediction. A state's shares are as the DFT code divides it among the atoms, and another division would give other shares.", "zero_of_the_shifts": "The blank only adds HfO₂ to HfO₂, which should shift nothing, yet its vacuum step lies 0.26 ± 0.05 V from that of the stack with no layer, for an unknown cause. So the zero of these shifts is unsure by about that much, and those from the blank were mostly more negative than the measured ones.", "threshold_shift_of_all_cells_V": {"mean": -1.422, "standard_error": 0.084, "cells": 125, "mean_from_the_stack_with_no_layer": -1.171}, "r2SCAN": {"vacuum_step_hafnia_less_silica_eV": -0.819, "slab_gap_eV": 2.732, "highest_filled_state_shares": {"O": 0.93, "Si": 0.06, "Hf": 0.0, "Rb": 0.02, "Bi": 0.0}, "lowest_empty_state_shares": {"O": 0.45, "Si": 0.03, "Hf": 0.04, "Rb": 0.0, "Bi": 0.49}, "threshold_shift_V": -0.769, "largest_force_left_eV_per_angstrom": 0.11, "dopants": {"Bi": {"effective_coordination_number": 3.66, "oxygen_bond_angstrom": 2.226, "share_of_its_oxygens_on_Si": 0.73, "share_of_its_oxygens_on_Hf": 0.47}, "Rb": {"effective_coordination_number": 5.52, "oxygen_bond_angstrom": 2.962, "share_of_its_oxygens_on_Si": 0.91, "share_of_its_oxygens_on_Hf": 0.17}}, "Si_O_Si_bridges": 40, "oxygens_on_one_Si": 16, "O_O_bonds": 0}, "structure_from_the_learned_potentials": {"cell_angstrom": [10.5, 10.5, 30.0], "elements": "O Si O O Si O O O O O O O Si Si O O Si Si O O Si O O O O O O Si Si O Si Si O Si Si Si O Si O O O Si Si O O O O O Si Si O O Si Si O O O O O O Si O O O O Si O O O O Si O O O O Hf O O Hf O O O O O O O Hf O O O O O O Hf O O O O Hf O O O Hf Hf O O Hf Hf O O O O O O O O Hf O Hf O Hf Hf O Hf O Hf O Hf O Hf Hf O Hf O O Hf O Hf Hf O O Hf O Hf O Rb Rb O O O O Bi O Bi Bi Rb Rb O Bi O", "tags": "1110101000100111000001001001111110110001010111110001001000010100101100101222221122111122212121221122121111222111111212221222212121112121222112111111111111111111", "positions_angstrom": [[2.356, 8.049, 10.578], [1.125, 9.494, 17.025], [1.087, 4.405, 12.244], [10.174, 3.996, 5.468], [3.457, 2.652, 13.828], [6.128, 1.006, 5.945], [5.516, 4.108, 10.039], [4.032, 7.667, 8.569], [0.287, 7.834, 7.783], [8.171, 8.088, 8.133], [4.169, 1.698, 12.708], [9.475, 1.37, 5.859], [5.433, 10.312, 6.84], [3.991, 4.033, 9.745], [10.14, 8.817, 10.065], [5.668, 1.181, 10.628], [9.619, 8.668, 8.533], [2.504, 10.096, 7.101], [2.319, 4.42, 5.846], [2.261, 8.677, 6.299], [0.765, 8.012, 6.239], [6.886, 7.172, 10.192], [1.303, 0.606, 6.728], [10.314, 9.224, 5.628], [9.03, 5.077, 12.407], [5.412, 8.695, 6.522], [7.575, 3.194, 5.769], [0.698, 8.008, 11.036], [4.0, 1.314, 11.139], [3.108, 5.053, 10.698], [6.043, 8.28, 11.073], [6.179, 5.736, 17.019], [10.177, 4.102, 10.067], [4.936, 7.294, 7.265], [2.572, 5.071, 12.224], [10.266, 5.017, 11.476], [6.409, 2.52, 8.072], [6.594, 1.3, 9.133], [6.242, 6.45, 7.712], [3.402, 2.47, 10.168], [8.523, 5.543, 8.691], [7.18, 0.605, 11.48], [10.264, 0.127, 6.512], [7.925, 1.073, 10.025], [0.252, 6.486, 10.898], [7.182, 5.3, 15.898], [4.912, 9.085, 10.235], [7.083, 9.484, 11.495], [9.132, 2.937, 6.176], [0.816, 5.0, 6.1], [6.099, 10.469, 8.323], [7.627, 1.295, 12.781], [6.217, 2.586, 6.446], [9.75, 4.507, 8.565], [0.825, 8.748, 12.448], [9.269, 3.171, 7.78], [0.504, 5.069, 7.698], [4.152, 6.164, 6.388], [0.719, 6.55, 5.535], [3.124, 10.478, 11.101], [3.755, 4.588, 6.619], [2.541, 6.518, 12.933], [2.544, 9.824, 8.693], [3.454, 4.271, 8.182], [1.447, 9.557, 18.661], [7.463, 6.754, 8.705], [3.5, 4.136, 13.181], [4.414, 2.655, 15.137], [3.888, 0.28, 6.699], [4.923, 3.544, 6.12], [3.453, 8.807, 9.599], [9.679, 10.195, 7.975], [0.53, 3.809, 16.904], [2.898, 2.396, 22.512], [0.172, 2.387, 22.707], [4.302, 7.637, 23.003], [2.93, 0.639, 24.464], [8.181, 0.639, 24.464], [0.146, 4.142, 18.904], [5.186, 4.362, 17.185], [0.166, 5.884, 22.712], [8.176, 4.138, 24.478], [1.511, 4.119, 20.494], [6.764, 4.163, 20.634], [4.129, 5.876, 19.135], [6.646, 5.806, 18.655], [9.548, 4.134, 23.003], [2.926, 4.136, 24.473], [0.491, 0.632, 24.522], [1.311, 5.91, 18.765], [2.889, 5.882, 22.515], [6.817, 7.536, 20.597], [8.139, 5.882, 22.517], [8.028, 5.838, 20.371], [8.148, 2.398, 22.517], [0.172, 9.382, 22.704], [6.833, 0.698, 20.584], [4.062, 7.788, 20.83], [1.639, 2.387, 24.095], [8.178, 7.635, 24.468], [1.513, 7.715, 20.486], [5.737, 7.642, 24.532], [5.363, 7.6, 19.219], [0.005, 0.68, 19.228], [9.309, 2.373, 18.875], [9.311, 4.156, 20.793], [4.302, 4.138, 23.002], [6.89, 2.39, 24.1], [5.418, 9.386, 22.711], [6.493, 9.371, 18.896], [9.29, 0.682, 20.874], [9.314, 7.564, 20.798], [0.266, 8.137, 16.975], [3.981, 4.081, 20.92], [1.496, 0.571, 20.68], [0.487, 7.635, 24.527], [5.228, 4.082, 19.31], [5.742, 0.638, 24.525], [9.554, 7.633, 23.0], [5.734, 4.138, 24.531], [7.926, 9.368, 20.391], [4.307, 0.64, 22.999], [2.926, 7.635, 24.47], [6.886, 5.887, 24.103], [5.423, 2.391, 22.71], [7.959, 2.443, 20.373], [5.415, 5.89, 22.716], [2.699, 9.397, 20.363], [2.896, 9.385, 22.514], [2.579, 5.891, 20.387], [0.041, 7.548, 19.007], [6.541, 2.446, 18.735], [1.638, 9.382, 24.095], [1.319, 2.266, 18.857], [8.148, 9.385, 22.515], [2.624, 2.361, 20.435], [0.484, 4.134, 24.529], [9.558, 0.634, 22.997], [6.888, 9.387, 24.097], [4.028, 2.393, 18.982], [4.072, 0.527, 20.767], [1.634, 5.882, 24.099], [4.049, 9.265, 18.602], [5.407, 0.689, 19.145], [5.398, 7.189, 17.057], [6.411, 4.878, 12.475], [0.589, 1.356, 10.051], [0.379, 0.472, 16.891], [9.367, 9.413, 18.992], [1.986, 2.18, 14.329], [2.442, 9.557, 16.081], [4.519, 9.337, 16.447], [9.325, 5.87, 18.784], [6.184, 2.685, 16.214], [1.891, 2.276, 16.57], [9.946, 0.301, 13.939], [9.864, 5.715, 15.028], [5.219, 7.677, 12.315], [3.114, 8.506, 12.767], [5.281, 0.764, 17.037]]}, "structure_after_r2SCAN": {"cell_angstrom": [10.5, 10.5, 30.0], "elements": "O Si O O Si O O O O O O O Si Si O O Si Si O O Si O O O O O O Si Si O Si Si O Si Si Si O Si O O O Si Si O O O O O Si Si O O Si Si O O O O O O Si O O O O Si O O O O Si O O O O Hf O O Hf O O O O O O O Hf O O O O O O Hf O O O O Hf O O O Hf Hf O O Hf Hf O O O O O O O O Hf O Hf O Hf Hf O Hf O Hf O Hf O Hf Hf O Hf O O Hf O Hf Hf O O Hf O Hf O Rb Rb O O O O Bi O Bi Bi Rb Rb O Bi O", "tags": "1110101000100111000001001001111110110001010111110001001000010100101100101222221122111122212121221122121111222111111212221222212121112121222112111111111111111111", "positions_angstrom": [[2.323, 7.927, 10.538], [1.746, 8.387, 16.631], [1.077, 4.282, 12.245], [10.174, 3.996, 5.468], [3.489, 2.3, 13.664], [6.128, 1.006, 5.945], [5.492, 3.87, 10.082], [4.032, 7.667, 8.569], [0.287, 7.834, 7.783], [8.171, 8.088, 8.133], [4.194, 1.518, 12.454], [9.475, 1.37, 5.859], [5.433, 10.312, 6.84], [3.984, 3.892, 9.708], [10.139, 8.766, 10.077], [5.626, 1.044, 10.537], [9.619, 8.668, 8.533], [2.504, 10.096, 7.101], [2.319, 4.42, 5.846], [2.261, 8.677, 6.299], [0.765, 8.012, 6.239], [6.949, 7.107, 10.226], [1.303, 0.606, 6.728], [10.314, 9.224, 5.628], [9.036, 4.892, 12.416], [5.412, 8.695, 6.522], [7.575, 3.194, 5.769], [0.7, 7.927, 11.03], [3.96, 1.159, 10.919], [3.124, 4.851, 10.732], [6.117, 8.163, 11.18], [6.745, 4.576, 16.654], [10.188, 4.059, 10.047], [4.936, 7.294, 7.265], [2.594, 4.855, 12.251], [10.261, 4.926, 11.476], [6.409, 2.52, 8.072], [6.594, 1.3, 9.133], [6.242, 6.45, 7.712], [3.35, 2.313, 9.971], [8.523, 5.543, 8.691], [7.07, 0.561, 11.493], [10.264, 0.127, 6.512], [7.89, 1.111, 10.109], [0.221, 6.41, 10.937], [7.566, 4.03, 15.397], [4.91, 8.867, 10.383], [7.123, 9.446, 11.498], [9.132, 2.937, 6.176], [0.816, 5.0, 6.1], [6.099, 10.469, 8.323], [7.32, 1.239, 12.876], [6.217, 2.586, 6.446], [9.75, 4.507, 8.565], [0.861, 8.606, 12.475], [9.269, 3.171, 7.78], [0.504, 5.069, 7.698], [4.152, 6.164, 6.388], [0.719, 6.55, 5.535], [3.131, 10.299, 10.899], [3.755, 4.588, 6.619], [2.675, 6.294, 12.97], [2.544, 9.824, 8.693], [3.454, 4.271, 8.182], [2.166, 8.483, 18.24], [7.463, 6.754, 8.705], [3.43, 3.858, 13.235], [4.533, 2.109, 14.895], [3.888, 0.28, 6.699], [4.923, 3.544, 6.12], [3.436, 8.819, 9.668], [9.679, 10.195, 7.975], [1.084, 2.688, 16.638], [3.596, 1.246, 22.142], [0.87, 1.237, 22.337], [5.0, 6.487, 22.632], [3.628, -0.511, 24.093], [8.88, -0.511, 24.093], [0.808, 3.011, 18.645], [5.745, 3.251, 16.882], [0.864, 4.734, 22.341], [8.874, 2.988, 24.108], [2.218, 2.974, 20.173], [7.462, 3.047, 20.277], [4.841, 4.741, 18.8], [7.352, 4.647, 18.22], [10.247, 2.984, 22.632], [3.624, 2.986, 24.102], [1.189, -0.518, 24.152], [2.0, 4.752, 18.436], [3.587, 4.732, 22.145], [7.505, 6.389, 20.195], [8.837, 4.732, 22.147], [8.707, 4.703, 20.001], [8.846, 1.248, 22.146], [0.87, 8.232, 22.333], [7.508, -0.474, 20.208], [4.764, 6.663, 20.455], [2.338, 1.237, 23.724], [8.876, 6.485, 24.098], [2.217, 6.599, 20.098], [6.435, 6.492, 24.162], [6.042, 6.475, 18.826], [0.684, -0.47, 18.885], [9.988, 1.209, 18.548], [10.004, 3.02, 20.428], [5.0, 2.988, 22.632], [7.588, 1.24, 23.729], [6.116, 8.237, 22.34], [7.188, 8.241, 18.486], [9.966, -0.48, 20.516], [10.012, 6.41, 20.437], [0.95, 6.99, 16.628], [4.683, 2.92, 20.552], [2.183, -0.586, 20.327], [1.185, 6.485, 24.157], [5.928, 2.911, 18.948], [6.44, -0.512, 24.154], [10.252, 6.483, 22.629], [6.433, 2.988, 24.161], [8.602, 8.228, 20.014], [5.006, -0.51, 22.628], [3.624, 6.485, 24.099], [7.584, 4.737, 23.732], [6.121, 1.241, 22.339], [8.617, 1.28, 20.011], [6.113, 4.74, 22.346], [3.402, 8.268, 19.977], [3.594, 8.236, 22.144], [3.287, 4.755, 20.028], [0.739, 6.4, 18.658], [7.218, 1.297, 18.426], [2.336, 8.232, 23.724], [1.989, 1.134, 18.523], [8.846, 8.235, 22.145], [3.325, 1.206, 20.073], [1.182, 2.984, 24.158], [10.257, -0.516, 22.627], [7.586, 8.237, 23.726], [4.693, 1.252, 18.59], [4.776, -0.611, 20.366], [2.332, 4.732, 23.728], [4.724, 8.095, 18.195], [6.103, -0.42, 18.71], [6.059, 6.055, 16.665], [6.427, 4.757, 12.48], [0.55, 1.335, 9.994], [0.929, -0.67, 16.538], [10.069, 8.257, 18.646], [2.094, 1.622, 14.104], [3.015, 8.497, 15.594], [5.156, 8.223, 16.038], [10.007, 4.741, 18.414], [6.524, 1.807, 15.444], [2.425, 1.183, 16.273], [10.061, 0.086, 13.961], [10.359, 4.772, 14.972], [5.438, 7.564, 12.506], [3.136, 8.282, 12.795], [5.862, -0.352, 16.577]]}, "run_times": ["melt and quench of 2 cells with the learned potential PET-MAD, 64 runs (160 atoms): 1,852 to 6,949 s each on 4 vCPUs (AMD EPYC, Intel Xeon).", "r²SCAN relaxation, 125 runs (160 atoms): 99 to 931 s each on 16 vCPUs (AMD EPYC, Intel Xeon).", "HSE06 single point, 3 runs (160 atoms): 389 to 431 s each on 16 vCPUs (AMD EPYC)."]}